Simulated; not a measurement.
{"film": "amorphous InGaZnO₄ of low density (5.53 g/cm³)", "defect": "one added H", "method": "Plane-wave PAW DFT in VASP 6.6.1, with the potentials In_d, Ga_d_GW, Zn, O and H, at 450 eV, in a periodic amorphous cell of about 72 metal atoms, made self-consistent at the one k-point (¼, ¼, ¼). Each run begins with a rough one in PBEsol, which in a charged cell gives a BRMIX warning, as it starts from neutral atoms. Every run is a single point at a structure that r²SCAN relaxed in our DFT code, in a cell that a learned potential had quenched. A defect's structure is a minimum from a search about one site. It needn't be the lowest there, nor its charge the stable one. The cell has one defect for about 100 O, and a uniform background cancels any charge. Its O are matched to the perfect film's by the least movement, which also names any vacant site, and a distance from the defect is from the nearest of that site and its H. r²SCAN and LAK are meta-GGAs, and HSE06 is a screened hybrid. A quadrupole coupling, as NMR sees it, is C_Q = eQV_zz/h, where V_zz is the largest principal value in size of the electric field gradient at the nucleus, with the atoms at rest and no spin. η is that tensor's asymmetry, from 0 to 1, and near 1 the sign of C_Q means little. Q is 2.85783 for ²H, −25.58 for ¹⁷O, 772 for ¹¹⁵In, 107 for ⁷¹Ga and 122 for ⁶⁷Zn, in mb (Pyykkö, Mol. Phys. 116, 1328, 2018), the last good to 8%. The cores are frozen, so their polarisation is left out. The atoms described are any H, any hydroxyl's O, the nearest metal to any H on metal and, where electrons are trapped, the nearby metal or pair of metals whose spheres gain most s electrons in r²SCAN. Beside an H, those must also match the metals that hold the electrons in our DFT code. If that leaves no O or no metal, the most changed one is added, which is that within 4 Å whose 1s level the defect moves most, up or down. In, Ga and Zn count as bonded to O within 2.65, 2.35 and 2.5 Å, and to H within 2.45, 2.2 and 2.25, and H to O within 1.3.", "film's_making": "The film is modelled by 8 cubic, periodic and stoichiometric cells of 168 atoms, with no surface and no hydrogen of their own. A learned potential cooled each from a melt, at 10 K/ps from 1,900 to 700 K, in a swollen box that it then released, which left it less dense, with wider voids. r²SCAN relaxed the cells to zero pressure, though a cube keeps a shear stress of about 1 GPa, and aged them: it put a vacancy (neutral, and +2) or a proton at each O, or a hydride beside each metal atom, relaxed, undid that and relaxed again, and kept any form that was over 0.04 eV lower with no O–O or metal–metal bond. A wider search can still find lower ones. A sputtered or ALD film isn't made so, and its structure may differ.", "known_errors": "Against PySCF's r²SCAN with all electrons in 11 small molecules, the gradients at In, Ga and Zn were on average 10 to 12% too small with the usual potentials, and 2 to 4% with semicore ones, which free the next s and p shells. With either they were about 4% too small at O, and 3% too large at H. In four cells of amorphous InGaZnO₄, semicore potentials raised In's by 10%, Ga's by 9% and Zn's by 4%. No value here is corrected for that. In five defects' cells with the usual potentials, a cutoff of 600 eV or four k-points moved an element's in r²SCAN by under 1% on average. No larger cell was tried, and no second code has repeated a film.", "lab_check": "Against seven measured couplings of Zn, Ga and O in crystalline oxides and hydroxides, r²SCAN's median miss was 20%, which misses our bar of 15%, LAK's 20% and HSE06's 18%. r²SCAN's were 20 to 26% too small at three Ga, 43% at the one Zn, and up to 17% too large at three O. With semicore potentials, which we tried afterwards, its median miss was 18%. We found none at In or H, or in a film.", "series": "Quadrupole couplings: added H atoms in amorphous InGaZnO₄ of low density (5.53 g/cm³)", "cell": {"name": "cell 5, site 152", "atoms_with_no_defect": "In24 Ga24 Zn24 O96", "side_Å": 13.09, "film's_density_g/cm³": 5.53}, "charge": "+1", "hydrogen_is": "a hydroxyl", "atoms_within_4_Å_of_the_defect_or_described_below,_by_their_numbers_in_this_cell,_xyz_in_Å": "H 168: 0.00 0.00 0.00; O 140: 0.75 -0.47 0.38; O 76: 0.00 -0.82 -2.31; O 165: -2.38 0.72 0.76; Zn 50: 2.56 0.49 0.23; In 1: 0.90 -2.43 -0.73; In 5: 0.84 -0.98 2.54; O 152: -1.03 -2.78 -0.16; O 80: 1.89 2.29 0.42; O 83: 0.04 1.15 2.90; Ga 44: 1.16 0.46 -2.99; Ga 35: 0.82 2.52 1.88; O 154: 2.62 0.53 -1.91; O 95: 0.68 2.21 -2.51; Zn 54: -2.17 0.23 2.63; In 6: -1.90 -0.49 -2.88; O 155: -1.22 -1.44 2.95; O 81: 1.74 -2.75 1.34; Zn 71: -2.31 2.65 0.46; O 85: 2.78 -0.25 2.35; Ga 26: -3.69 -0.37 0.07; In 7: -1.97 -2.88 1.64; O 86: -0.77 3.51 1.58", "about_this_form": ["The film doesn't go back once this defect is undone, so its changes include a lasting rearrangement."], "nuclei": [{"nucleus": "²H of atom 168", "is": "a hydroxyl's H", "neighbours_(and_how_many_O_each_metal_has)": "nearest O at 0.967 and 2.45 Å; its O has Zn at 2.05 Å (5 O), In at 2.22 Å (6 O), In at 2.25 Å (6 O)", "C_Q_MHz": {"r²SCAN": 0.298, "LAK": 0.299, "HSE06": 0.3}, "η": {"r²SCAN": 0.01, "LAK": 0.01, "HSE06": 0.01}}, {"nucleus": "¹⁷O of atom 140", "is": "a hydroxyl's O", "neighbours_(and_how_many_O_each_metal_has)": "Zn at 2.05 Å (5 O), In at 2.22 Å (6 O), In at 2.25 Å (6 O); H at 0.967 Å", "from_the_defect_Å": 0.97, "in_the_perfect_film": "Zn at 1.89 Å (4 O), Zn at 1.94 Å (4 O), In at 2.19 Å (6 O), In at 2.21 Å (5 O)", "moved_from_there_Å": 0.28, "in_the_perfect_film_in_r²SCAN": {"C_Q_MHz": 1.7, "η": 0.16}, "C_Q_MHz": {"r²SCAN": -6.55, "LAK": -6.82, "HSE06": -6.55}, "η": {"r²SCAN": 0.22, "LAK": 0.21, "HSE06": 0.23}}, {"nucleus": "¹¹⁵In of atom 5", "is": "the most changed metal within 4 Å", "neighbours": "O at 2.08, 2.15, 2.17, 2.22, 2.31 and 2.32 Å; nearest metal Zn at 3.23 Å", "from_the_defect_Å": 2.85, "in_the_perfect_film": "O at 2.08, 2.10, 2.19, 2.20, 2.21 and 2.56 Å; nearest metal In at 3.26 Å", "moved_from_there_Å": 0.15, "in_the_perfect_film_in_r²SCAN": {"C_Q_MHz": -289, "η": 0.75}, "C_Q_MHz": {"r²SCAN": -244, "LAK": -242, "HSE06": -259}, "η": {"r²SCAN": 0.85, "LAK": 0.84, "HSE06": 0.82}}], "other_atoms_within_4_Å": {"columns": "the atom (and its neighbours), its distance from the defect in Å, C_Q in MHz in the perfect film in r²SCAN, the same here in r²SCAN, LAK and HSE06, and η here in r²SCAN", "rows": ["O 76 (In2Ga, was InGaZn) 2.45 4.50 6.10 5.58 6.39 0.61", "O 165 (GaZn2) 2.60 3.29 4.63 4.32 4.79 0.34", "Zn 50 (5 O, was 4 O) 2.61 17.6 -21.6 -22.0 -22.4 0.23", "In 1 (6 O, was 5 O) 2.69 -143 -327 -326 -348 0.17", "O 152 (In2Zn, was In2Zn2) 2.97 4.34 -4.72 -4.40 -5.05 0.72", "O 80 (InGaZn) 3.00 5.20 5.25 4.84 5.49 0.83", "O 83 (InGa2Zn, was InGa2) 3.12 5.85 4.51 4.19 4.71 0.66", "Ga 44 (4 O) 3.24 17.9 19.7 19.7 20.5 0.73", "Ga 35 (4 O) 3.25 -15.5 -14.0 -14.0 -14.6 0.96", "O 154 (InGaZn) 3.29 4.17 3.65 3.33 3.87 0.66", "O 95 (In2Ga) 3.41 5.26 5.02 4.51 5.35 0.37", "Zn 54 (4 O) 3.42 -20.7 38.9 39.6 39.3 0.15", "In 6 (4 O, was 5 O) 3.48 293 -279 -273 -301 0.66", "O 155 (In3Zn, was In3) 3.51 4.06 2.01 1.85 2.13 0.49", "O 81 (In4) 3.52 2.18 0.54 0.48 -0.63 0.97", "Zn 71 (4 O) 3.54 17.2 21.1 21.3 21.6 0.34", "O 85 (In3Zn, was In3) 3.64 2.18 1.92 1.67 2.03 0.55", "Ga 26 (4 O) 3.71 16.7 14.8 14.7 15.5 0.22", "In 7 (5 O) 3.85 -244 -126 -124 -135 0.31", "O 86 (InGa2Zn) 3.93 2.40 2.39 2.26 2.47 0.09"]}, "run_times": ["r²SCAN ground state, with core levels and field gradients, in VASP, 2 runs (168 to 169 atoms): 633 to 653 s each on 16 vCPUs (Intel Xeon).", "LAK ground state, with core levels and field gradients, in VASP (169 atoms): 1,000 s on 16 vCPUs (Intel Xeon).", "HSE06 ground state, with core levels and field gradients, in VASP (169 atoms): 4,332 s on 16 vCPUs (AMD EPYC)."]}